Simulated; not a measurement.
{"formula": "Dy(OH)3", "space_group": "P6_3/m", "property": "refractive index and optical absorption", "method": {"name": "r²SCAN by independent particles, moved to HSE06's gap, without excitons, local fields, phonons or spin–orbit coupling", "program": "our DFT code"}, "notes": ["The 4f electrons of Dy are held in the core, so every transition from or to them is missing, and the real crystal can absorb light below these onsets.", "The remaining notes are on the crystal's structure and ground state.", "Dy is calculated as trivalent, with its 4f electrons held in the core, so their moment and levels are left out. Its PAW file is pslibrary's, regenerated with an added f projector that was set by agreement with VASP.", "The gap in r²SCAN is usually too narrow, but the 4f levels that are left out, above all Pr's and Tb's, can really lie inside a wide gap, and make the real one narrower still."], "caution": "The crystal's structure or ground state is in some doubt; see the notes after the results.", "structure": {"cell": {"a": 6.253, "c": 3.527}, "sites": [["Dy", "2c", "1/3", "2/3", 0.25], ["O", "6h", 0.3955, 0.0837, 0.25], ["H", "6h", 0.2762, 0.1381, 0.25]], "relaxed_in": "r²SCAN", "starting_structure": "a measured one from the Crystallography Open Database"}, "values": {"refractive_index_at_long_wavelengths": 1.74, "electronic_permittivity": 3.02, "refractive_index_at_589_nm": 1.75, "refractive_index_at_589_nm_by_polarisation": {"across c": 1.75, "along c": 1.77}, "birefringence_at_long_wavelengths": 0.02, "birefringence_at_589_nm": 0.023, "abbe_number": 61, "onset_of_direct_absorption_at_1_per_μm_eV": 5.56, "onset_above_band_gap_eV": 0.06, "onset_of_direct_absorption_at_10_per_μm_eV": 6.61, "direct_absorption_at_589_nm_per_μm": 0, "efficiency_of_an_ideal_solar_cell_0.5_μm_thick_by_direct_absorption_percent": 0.0}, "ground_state": {"method": "r²SCAN", "program": "our DFT code", "energy_above_hull_meV_per_atom": 0, "magnetic_order_without_4f_moments": "none"}, "notes_on_the_results": {"notes": ["Every transition is moved up by 1.14 eV, which makes the least direct gap 5.50 eV, as in HSE06. That is also its band gap.", "The transition across r²SCAN's least direct gap, at Γ, is allowed: its Kane energy 2|p|²/m is 1.66 eV, as a mean over polarisations (0.00 across c and 5.0 along c).", "Some polarisation reaches 1 per μm at 5.51 eV, and at 6.24 eV all of them do, a spread of 0.74 eV. By axis, it is first reached at 6.24 eV across c and 5.51 eV along c.", "Up to 12 eV, the mean ε₂, smoothed, has peaks of 0.62 at 6.8 eV and 5.3 at 11.6 eV.", "The onsets share the error of HSE06's gap. In our tests on crystals other than halides to which it gave 4 to 6 eV, HSE06 missed 14 measured band gaps by 0.4 eV on average, nearly always too narrow, and 28 edges of absorption by as much, either way.", "The remaining notes are on the crystal's structure and ground state.", "Learned potentials relaxed some other structures of this formula and put them higher, and DFT didn't calculate them, so one may still be lower."], "on_the_method": {"known_error": "We have no test with 4f electrons held in the core, and in our tests on 54 other crystals with direct gaps over 1.2 eV, it missed the refractive index measured below the gap by 3% on average."}}, "run_times": {"this_property": ["Our DFT code, HSE06 single point with band energies (14 atoms, 54 k-points, bands at 1 k-point): 16 s on 16 vCPUs (AMD EPYC).", "Our DFT code, r²SCAN single point with independent-particle optics, 2 runs (14 atoms, 200 k-points): 7 s (1 k-point for the optics, 31 empty bands) and 3.6 min (42 empty bands) on 4 vCPUs (AMD EPYC).", "Together these used 19 vCPU-minutes."]}}